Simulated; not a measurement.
{"formula": "Cs2LiMn(CN)6", "space_group": "C2/m", "property": "effective masses", "method": {"name": "r²SCAN without spin–orbit coupling or phonons, as the bare bands' conductivity masses, averaged over each edge's carriers at 300 K", "program": "The DFT code and BoltzTraP2 26.3.1", "known_error": "We have no test on magnets or on bands as narrow as its electrons' and holes', whose masses depend strongly on the functional, and whose real carriers often hop as small polarons."}, "notes": ["A carrier's mass is the harmonic mean over directions.", "The distance to the next band is the least at one k-point, among the states within 0.1 eV of the edge.", "A density-of-states mass is that of one band with both spins which would hold as many carriers.", "The moments are held in their order, which a real crystal may have lost at 300 K. Another order, even of nearly the same energy, can halve or double a heavy mass.", "Coordinates of k are in the reciprocal axes of the conventional cell.", "The remaining notes are on the crystal's structure and ground state.", "The crystal's structure is within 0.1 Å of space group I4/m.", "r²SCAN can choose the wrong magnetic order, or give one to a crystal that really has none."], "caution": "Some of these results are doubtful; see the notes after them.", "structure": {"cell": {"a": 10.523, "b": 10.662, "c": 7.438, "beta": 134.8}, "sites": [["Cs", "4g", 0, 0.2488, 0], ["Li", "2c", 0, 0, 0.5], ["Mn", "2d", 0, 0.5, 0.5], ["C", "4h", 0, 0.3162, 0.5], ["C", "4i", 0.2882, 0, 0.4458], ["C", "4i", 0.3403, 0, 0.1303], ["N", "4h", 0, 0.2069, 0.5], ["N", "4i", 0.1629, 0, 0.4139], ["N", "4i", 0.2474, 0, 0.9122]], "relaxed_in": "r²SCAN", "starting_structure": "a measured one from the Crystallography Open Database"}, "values": {"electron_mass_mₑ": 4.3, "electron_masses_by_direction_mₑ": {"at 18° from a": 3.1, "at 18° from the normal to the ab plane": 3.9, "along b": 9.0}, "electron_density_of_states_mass_mₑ": 3.9, "effective_density_of_conduction_states_at_300_K_per_cm3": 1.9e+20, "conduction_bottom_at": "Γ", "distance_to_the_next_conduction_band_of_its_spin_eV": 0.0, "distance_to_the_conduction_bottom_of_the_other_spin_eV": 2.63, "hole_mass_mₑ": 4.9, "hole_masses_by_direction_mₑ": {"along b": 3.5, "at 16° from the normal to the ab plane": 4.5, "at 16° from a": 9.7}, "hole_density_of_states_mass_mₑ": 2.7, "effective_density_of_valence_states_at_300_K_per_cm3": 1.1e+20, "valence_top_at": "zone-boundary point k = (0, 1, 0)", "distance_to_the_next_valence_band_of_its_spin_eV": 2.41, "distance_to_the_valence_top_of_the_other_spin_eV": 1.13}, "ground_state": {"method": "r²SCAN", "program": "dft", "energy_above_hull_meV_per_atom": 161, "magnetic_order": "ferromagnetic", "kind_of_order_is_decided_in_this_method": false}, "notes_on_the_results": {"notes": ["The gap of these bands, 0.57 eV, is well under HSE06's, 2.41, but HSE06 can overstate the gaps of such compounds, so either may be the nearer.", "The real crystal may be a metal, without these band edges.", "The remaining notes are on the crystal's structure and ground state.", "The starting structure has space group Fm-3m with 16 atoms in the primitive cell.", "The magnetic order is undecided, since the lowest states are too close to rank with confidence.", "The gap depends on the order: in r²SCAN and on the same k-points, another state, with opposed spins and no net moment, has a gap that is 0.16 eV wider.", "Without a U, the gap in r²SCAN of a compound with moments on an open d shell can be several times too narrow."]}, "run_times": {"this_property": ["r²SCAN single point with band energies, 2 runs (16 atoms, 5×5×5 k-mesh, spin-polarised): 47 s (bands at 46 k-points) and 1.8 min (bands at 112 k-points) on 4 vCPUs (Intel Xeon).", "r²SCAN single point with band energies, 3 runs (16 atoms, 5×5×5 k-mesh, spin-polarised): from 24 s (bands at 298 k-points) to 60 s (bands at 320 k-points) on 16 vCPUs (Intel Xeon), summing to 2.0 min.", "BoltzTraP2, band interpolation and Boltzmann transport (16 atoms, 3 bands, 420 irreducible k-points): 7 s on 4 vCPUs (Intel Xeon).", "Together these used 43 vCPU-minutes."]}}